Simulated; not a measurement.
{"formula": "ScIn4", "space_group": "I4/m", "property": "relaxed structure and formation energy", "method": {"name": "r²SCAN", "program": "dft", "known_error": "On alloys and other crystals with few anions or none in our tests, it missed measured formation enthalpies by 0.05 eV per atom and volumes by 1.5% on average. Its competing phases and elements may have used any of our builds. Put on one zero, their energies agreed within 0.13 meV per atom in nine of ten, but about one magnetic run in fifty ended in another state."}, "notes": ["A learned potential took the relaxation's first steps, and DFT finished it. No distortion of lower symmetry was looked for, except any that an order of spins or orbitals brings, so the crystal may be unstable against one.", "The hull is built from a list of measured and predicted phases of these elements, in the same method. Most of those were relaxed by a learned potential and then loosely by DFT, which in a few left the potential's cell as it was.", "In our tests the cohesive energies of 22 transition metals missed by 0.4 eV per atom on average, and a compound carries its elements' errors in proportion.", "The states at the Fermi level are averaged over about 0.1 eV.", "The formation energy is relative to hcp Sc (ferromagnetic in r²SCAN, unlike the real metal; the moments lower that metal by about 40 meV per Sc atom) and tetragonal In."], "caution": "Some of these results are doubtful; see the notes after them.", "structure": {"cell": {"a": 7.473, "c": 4.276}, "sites": [["Sc", "2a", 0, 0, 0], ["In", "8h", 0.2016, 0.3938, 0]], "relaxed_in": "r²SCAN", "before_relaxation": {"source": "a calculated one from the Alexandria database", "space_group": "I4/m", "cell": {"a": 7.487, "c": 4.361}, "sites": [["Sc", "2a", 0, 0, 0], ["In", "8h", 0.2028, 0.3944, 0]]}}, "values": {"formation_energy_eV_per_atom": -0.211, "energy_above_hull_meV_per_atom": 113, "cohesive_energy_eV_per_atom": 2.94, "band_gap_eV": 0.0, "states_at_fermi_level_per_eV_per_atom": 0.71, "unenhanced_sommerfeld_coefficient_mJ_per_K2_per_mol_of_atoms": 1.68, "density_g_per_cm3": 7.01, "volume_Å3_per_atom": 23.88, "magnetic_order": "none", "dimensions_of_bonding": 3, "is_polar": false, "nearest_neighbours_Å": {"In–In": 3.12, "Sc–In": 3.19}, "neighbours": {"Sc": "12 In (8 at 3.19 and 4 at 3.31 Å) [cuboctahedron]", "In": "9 In at 3.12 to 3.41 Å and 3 Sc (2 at 3.19 and 1 at 3.31 Å) [cuboctahedron]"}, "lowest_mixture_of_other_formulas": [{"formula": "Sc2In9", "space_group": "P-3m1", "share_of_atoms": 0.733, "formation_energy_eV_per_atom": -0.297, "structure_is_from": "our own calculations"}, {"formula": "ScIn3", "space_group": "Pm-3m", "share_of_atoms": 0.267, "formation_energy_eV_per_atom": -0.396, "structure_is_from": "the Materials Project"}], "energy_above_that_mixture_meV_per_atom": 112}, "notes_on_the_results": {"notes": ["In a separate calculation of its elastic constants at 0 K, a strain lowered the structure's energy, so it came out mechanically unstable. These values are for it undistorted.", "The crystal lies 113 meV per atom above another structure of this formula, one from our own calculations in space group Im-3m. That structure has a formation energy of −0.324 eV per atom and 23.7 Å³ per atom, and is listed with 15 atoms in its primitive cell. On its own mesh of k-points, that structure's gap is zero in r²SCAN.", "No lower state came from starting with parallel or opposed spins."]}, "run_times": {"relaxation_and_ground_state": ["The learned potential PET-MAD, first guess at the structure, which DFT may not use (5 atoms): 17 s on 4 vCPUs (AMD EPYC).", "r²SCAN single point, 6 runs: from 7 s (5 atoms, 256 k-points, light settings) to 26 s (10 atoms, 128 k-points, spin-polarised, light settings) on 4 vCPUs (Intel Xeon), summing to 89 s.", "r²SCAN single point, 2 runs (10 atoms, 128 k-points, spin-polarised, light settings): 9 to 10 s each on 16 vCPUs (Intel Xeon).", "r²SCAN relaxation (5 atoms, 320 k-points, 6 steps): 10 s on 4 vCPUs (Intel Xeon).", "r²SCAN relaxation (5 atoms, 768 k-points, 5 steps): 11 s on 16 vCPUs (Intel Xeon).", "r²SCAN single point with band energies (5 atoms, 360 k-points, bands at 282 k-points): 17 s on 4 vCPUs (Intel Xeon).", "Together these used 17 vCPU-minutes."]}}